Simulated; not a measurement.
{"property": "how strain changes a hop's barrier", "host": "4H-SiC", "formula": "SiC", "defect": "an interstitial Ga", "symbol": "Ga_i", "method": "Plane-wave PAW DFT, in a supercell of 160 sites with one k-point away from Γ, Gaussian smearing of 0.01 eV and no symmetry, at 0 K and without vibrations, dispersion or spin–orbit coupling. The starts are the lowest form and the highest saddle of the lowest path for long-range travel that a search with elastic bands had found in r²SCAN, without strain and with an older build. r²SCAN relaxed the atoms to 0.005 eV/Å without strain, and to 0.01 at each strain of the series. The saddle, to twice those forces, came from a minimum-mode search that tested its curvature and order once but not its ends, and was mostly followed by relaxations across that mode and our own Newton steps along it. HSE06 and PBEsol each moved the atoms again, without strain. Each method has its own lattice and elastic constants, and its cutoff's middle is 450 eV in r²SCAN, 390 eV in HSE06 and 390 eV in PBEsol. Each relaxed cell was searched for lower electronic states. A strained one starts from the unstrained structure and magnetic order, so another form may come lower under strain. Dipoles come from the stress less the perfect supercell's, averaged over the defect's own symmetry. Charged formation energies have Kumagai and Oba's correction, with r²SCAN's static permittivity and its slope in the strain. Their dipoles take the band edge's own slope, in place of the program's estimated offset. A barrier is a plain difference of energies.", "known_error": "This kind missed its check against measurements. The main methods missed five measured migration volumes, all small, by 93% of their mean size on average. Only one was in a host with a gap, germanium, where r²SCAN has the right sign but over twice the size. No saddle's anisotropy was checked. A migration volume can depend on the supercell's size, mostly in oxides and Ge. In r²SCAN a larger supercell changed 13 of 77 migration volumes by over 10% and 0.5 Å³, with a median of 19% among those. Ten of them were among the 32 in oxides, and two among the five in Ge.", "definitions": "Strain and stress are positive in tension. The conventional cell's a lies along x and its b in the plane of x and y, and tensors are listed as xx, yy, zz, yz, xz and xy. The elastic dipole is minus the formation energy's slope in the strain, with the atoms' chemical potentials fixed. The relaxation volume is that energy's slope in the pressure, where 1 Å³ is 6.24 meV/GPa. It's the crystal's change of volume at a fixed number of sites. An atom's listed neighbours are only its nearest, and may leave out bonds that are over about a tenth longer. A charged defect's values depend on where its electrons go, and have the Fermi level tied to the valence band's top unless they name the conduction band. Where a strain splits either edge, dipoles and slopes take its mean. The barrier is the saddle's energy over the lowest form's, which needn't lie beside it, and leaves out the defect's formation. The migration dipole is the saddle's less the mean over the lowest form's orientations, and a positive migration volume means that pressure raises the barrier. Under biaxial strain the crystal is a film on the named plane with a free face, and under uniaxial stress a bar along the named direction with free sides, both by linear elasticity. Slopes are for the printed orientation under each equivalent plane or direction. The series takes at each sign the one that lowers the energy most, as if the defect could turn, and does so for the form and the saddle separately, so it gives the easiest copy of this hop, which needn't be enough for long-range travel. The barrier's slopes hold only while a strain splits the lowest form's orientations by less than kT.", "notes": ["In its lowest form the added Ga has taken a site of Si, and the atom between the sites is the Si that it ousted.", "Another form lay within 0.15 eV of the lowest, and could fall below it under strain.", "This charge needn't be the stable one at a given Fermi level.", "Without strain, one such path runs only within one plane, or any equivalent one, and the search found none as low that spreads further."], "host_crystal": {"space_group": "P6_3mc", "a_b_c_Å": {"r²SCAN": [3.078, 3.078, 10.077], "HSE06": [3.073, 3.073, 10.056], "PBEsol": [3.078, 3.078, 10.075]}, "volume_per_atom_Å3": {"r²SCAN": 10.33, "HSE06": 10.28, "PBEsol": 10.33}, "bulk_modulus_GPa": {"r²SCAN": 227, "HSE06": 233, "PBEsol": 222}, "elastic_constants_in_r²SCAN_GPa": {"C11": 524, "C12": 108, "C13": 51, "C33": 573, "C44": 172, "C66": 208}, "band_gap_eV": {"r²SCAN": 2.61, "HSE06": 3.15, "PBEsol": 2.12}, "gap_under_pressure_meV_per_GPa": {"r²SCAN": 2.2, "HSE06": 2.4, "PBEsol": 1.1}}, "lowest_form": {"charge": 3, "net_spin_μB": 0, "structure_in_r²SCAN": {"point_group_within_0.1_Å": "m", "in_words": "One Ga has 2 C at 1.90 to 1.91 Å, 2 C at 2.18 Å and 1 Si at 2.40 Å, and lies 0.29 Å from a site of Si, which in the perfect crystal has 4 neighbours at a mean 1.89 Å. One Si lies between the sites, with 4 C at 1.81 to 1.85 Å, 5 Si at 2.39 to 2.43 Å and 1 Ga at 2.40 Å.", "nearest_atoms_Å": ["Ga 0.85 0.49 0.70", "Si -0.85 -0.49 -0.70", "C 0.58 -1.49 -0.18", "C -1.00 1.24 -0.18", "C -0.89 -0.52 -2.55", "C -2.37 -1.37 -0.13", "C 2.32 1.34 -0.16", "C 0.65 0.37 2.59", "Si 0.78 -1.51 -2.12", "Si -0.92 1.43 -2.12", "Si -0.89 -2.47 0.63", "Si -2.59 0.47 0.63", "Si -2.56 -1.48 -2.11"]}, "Bader_charges_and_volumes_in_r²SCAN": "Ga +1.28 e and 9.9 Å³; Si +3.04 e and 3.1 Å³; the perfect host's C -2.89 e and 16.4 Å³; the perfect host's Si +2.89 e and 4.2 Å³", "elastic_dipole_eV": {"r²SCAN": [22.7, 22.3, 9.5, -0.3, -0.4, 0.4], "HSE06": [22.5, 22.0, 9.5, -0.2, -0.4, 0.5], "PBEsol": [22.7, 22.5, 8.9, -0.2, -0.4, 0.2]}, "relaxation_volume_Å3": {"r²SCAN": 12.8, "HSE06": 12.4, "PBEsol": 13.0}, "relaxation_volume_with_the_Fermi_level_at_the_conduction_band_Å3": {"r²SCAN": 13.9, "HSE06": 13.5, "PBEsol": 13.5}}, "saddle": {"charge": 3, "net_spin_μB": 0, "structure_in_r²SCAN": {"point_group_within_0.1_Å": "1", "in_words": "One Ga lies between the sites, with 2 C at 1.80 to 1.90 Å and 3 Si at 2.24 to 2.43 Å. One Si lies between the sites, with 4 C at 1.79 to 2.02 Å, 1 Ga at 2.24 Å and 2 Si at 2.38 to 2.43 Å. A site of Si, which in the perfect crystal has 4 neighbours at a mean 1.89 Å, is empty, with 3 C at 1.90 to 2.01 Å and 1 C at 2.29 Å from its middle. The host's other largest moves are C by 0.40 Å.", "nearest_atoms_Å": ["Si -0.21 0.36 -1.04", "Ga 0.34 -0.60 0.91", "C -1.75 1.17 -0.62", "C -0.11 0.25 2.43", "C 1.42 1.10 -0.55", "C -0.14 0.26 -2.94", "C -0.15 -1.61 -0.62", "Si 1.52 -0.62 2.92", "Si -1.86 1.23 -2.52", "Si 1.52 -2.54 0.06", "Si 1.55 1.19 -2.49"]}, "Bader_charges_and_volumes_in_r²SCAN": "Ga +1.21 e and 9.3 Å³; Si +2.89 e and 3.8 Å³", "elastic_dipole_eV": {"r²SCAN": [22.4, 17.5, 21.8, 1.3, 2.3, -1.5], "HSE06": [21.8, 16.8, 22.1, 1.6, 2.4, -1.6], "PBEsol": [22.2, 17.7, 20.6, 1.3, 2.2, -1.4]}, "relaxation_volume_Å3": {"r²SCAN": 14.5, "HSE06": 13.9, "PBEsol": 14.6}, "relaxation_volume_with_the_Fermi_level_at_the_conduction_band_Å3": {"r²SCAN": 15.6, "HSE06": 15.1, "PBEsol": 15.1}}, "hop": {"largest_moves_between_its_ends": "Ga by (0.8, 1.3, -0.6) Å and Si by (-0.1, -0.1, -1.1) Å", "barrier_eV": {"r²SCAN": 1.66, "HSE06": 1.71, "PBEsol": 1.55}, "migration_dipole_eV": {"r²SCAN": [-0.2, -5.0, 12.2, 1.3, 2.3, -1.5], "HSE06": [-0.4, -5.5, 12.5, 1.6, 2.4, -1.6], "PBEsol": [-0.4, -4.9, 11.8, 1.3, 2.2, -1.4]}, "migration_volume_Å3": {"r²SCAN": 1.7, "HSE06": 1.6, "PBEsol": 1.6}, "slopes_of_the_barrier": {"meV_per_%_of_biaxial_strain": {"(0 0 1)": {"r²SCAN": 74, "HSE06": 84, "PBEsol": 79}}, "meV_per_%_of_strain_under_uniaxial_stress": {"[1 0 0]": {"r²SCAN": 0, "HSE06": 3, "PBEsol": 3}, "[1 1 0]": {"r²SCAN": 60, "HSE06": 65, "PBEsol": 59}, "[0 1 0]": {"r²SCAN": 28, "HSE06": 32, "PBEsol": 29}}}, "classical_rates_with_an_assumed_prefactor_of_1e13_per_s": {"at_400_°C": {"log10_of_hops_per_s": {"r²SCAN": 0.6, "HSE06": 0.2, "PBEsol": 1.4}, "factor_at_1_GPa_of_pressure": {"r²SCAN": 0.83, "HSE06": 0.85, "PBEsol": 0.84}, "range_of_the_methods_in_decades": 1.2}, "at_1000_°C": {"log10_of_hops_per_s": {"r²SCAN": 6.4, "HSE06": 6.2, "PBEsol": 6.9}, "factor_at_1_GPa_of_pressure": {"r²SCAN": 0.91, "HSE06": 0.92, "PBEsol": 0.91}, "range_of_the_methods_in_decades": 0.7}}}, "agreement_of_the_methods": "Each of the defect's volumes and slopes has 3 methods. Of the 8 that aren't close to zero, they agree on every sign, and their range is a median 6% of the largest size.", "series_in_r²SCAN": {"hydrostatic_pressure": {"volume_change_%": [-1.5, 0.0, 1.5], "pressure_GPa": [3.51, 0.0, -3.3], "lowest_form": {"mean_distance_from_Ga_to_its_2_nearest_C_Å": [1.896, 1.904, 1.913]}, "saddle": {"mean_distance_from_Ga_to_its_2_nearest_C_Å": [1.844, 1.85, 1.857]}, "barrier_eV": [1.693, 1.657, 1.621]}, "biaxial_strain_on_(0 0 1)": {"strain_%": [-2.0, -1.0, 0.0, 1.0, 2.0], "stress_GPa": [-13.58, -6.51, 0.0, 5.98, 11.45], "volume_change_per_unit_strain": 1.82, "lowest_form": {"mean_distance_from_Ga_to_its_2_nearest_C_Å": [1.89, 1.897, 1.904, 1.911, 1.918]}, "saddle": {"mean_distance_from_Ga_to_its_2_nearest_C_Å": [1.843, 1.847, 1.85, 1.854, 1.857]}, "barrier_eV": [1.498, 1.581, 1.657, 1.728, 1.791]}, "uniaxial_stress_along_[1 0 0]_unless_another_is_named": {"strain_%": [-1.0, 0.0, 1.0], "stress_GPa": [-5.12, 0.0, 4.86], "volume_change_per_unit_strain": 0.73, "lowest_form": {"direction": ["[0 1 0]", null, "[1 0 0]"], "mean_distance_from_Ga_to_its_2_nearest_C_Å": [1.905, 1.904, 1.909]}, "saddle": {"direction": ["[1 1 0]", null, "[1 0 0]"], "mean_distance_from_Ga_to_its_2_nearest_C_Å": [1.847, 1.85, 1.852]}, "barrier_eV": [1.601, 1.657, 1.659]}}, "run_times": ["r²SCAN relaxation and search for lower states of the perfect supercell, in the DFT code (160 atoms): 68 s on 8 vCPUs (AMD EPYC).", "r²SCAN relaxation and search for lower states, in the DFT code (161 atoms): 122 s on 8 vCPUs (AMD EPYC).", "r²SCAN relaxations and searches for lower states under strain of the perfect supercell, in the DFT code, 5 runs (160 atoms): 83 to 167 s each on 8 vCPUs (AMD EPYC).", "r²SCAN relaxations and searches for lower states under strain, in the DFT code (161 atoms): 580 s on 8 vCPUs (AMD EPYC).", "r²SCAN saddle search and search for lower states, in the DFT code (161 atoms): 386 s on 8 vCPUs (AMD EPYC).", "r²SCAN saddle searches and searches for lower states under strain, in the DFT code (161 atoms): 849 s on 8 vCPUs (Intel Xeon).", "HSE06 relaxation and search for lower states of the perfect supercell, in the DFT code (160 atoms): 23 s on one H100.", "HSE06 relaxation and search for lower states, in the DFT code (161 atoms): 22 s on one H200.", "HSE06 saddle search and search for lower states, in the DFT code (161 atoms): 20 s on one H200.", "PBEsol relaxation and search for lower states of the perfect supercell, in the DFT code (160 atoms): 33 s on 8 vCPUs (AMD EPYC).", "PBEsol relaxation and search for lower states, in the DFT code (161 atoms): 59 s on 8 vCPUs (AMD EPYC).", "PBEsol saddle search and search for lower states, in the DFT code (161 atoms): 57 s on 8 vCPUs (AMD EPYC)."]}